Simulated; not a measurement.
{"subject": "GaN with Sn on 2.78% of the N sites (1.2×10²¹ cm⁻³)", "series": ["Dopants on 2.78% of the N sites of GaN (1.2×10²¹ cm⁻³)", "Sn on N in GaN"], "host": {"name": "GaN", "space_group": "P6_3mc", "conventional_vectors_ang": {"a": [1.592, 2.757, 0.0], "b": [1.592, -2.757, 0.0], "c": [0.0, 0.0, -5.184]}, "about": "Its lattice was relaxed beforehand in our DFT code, with r²SCAN.", "conduction_edge_at": "Γ", "valence_edge_at": "Γ"}, "cell": {"about": "One neutral dopant in a periodic cell with the undoped lattice, so the dopants form an ordered array, all of them substitutional, with no pairs, clusters or compensating defects. It doesn't show whether so much can be dissolved, or how much of it would be active in a real sample. In particular, one neutral dopant can't form a negative DX centre by taking another's electron.", "formula": "Ga36N35Sn", "nearest_dopants_apart_ang": 9.6, "vectors_ang": [[4.776, -8.272, 0.0], [-4.776, -8.272, 0.0], [0.0, 0.0, -10.369]]}, "structure": {"method": "r²SCAN in VASP 6.6.1 (our patched build), on a k-mesh of 3×3×3, through Γ, with our own optimiser. PBEsol first relaxed 6 starts with no symmetry in a cell of 72 atoms: the dopant on its site, with its neighbours moved out or in, with a bond broken in either of two ways, and shaken. r²SCAN then relaxed the lowest few there, each with the symmetry that it nearly had, and the best once more with no symmetry and a bond stretched. A form with less symmetry is taken only if it's lower by about 0.03 eV. In r²SCAN, a dopant whose valence differs from the replaced atom's began with a moment, and unless one is given lost it, or was lower without it. A hybrid's own relaxation, which wasn't run, might trap a carrier that this leaves free.", "site": "N site, beside 4 Ga", "point_group": "3m", "keeps_the_site's_symmetry": true, "dopant's_move_ang": 0.12, "bonds_ang": ["Ga 2.337", "Ga 2.354", "Ga 2.354", "Ga 2.354"], "the_replaced_atom's_bonds_ang": ["Ga 1.946", "Ga 1.946", "Ga 1.946", "Ga 1.954"], "atoms_near_the_dopant_ang": ["Sn 0.000 0.000 0.000", "Ga 0.000 0.000 -2.337", "Ga 0.000 2.156 0.944", "Ga -1.867 -1.078 0.944", "Ga 1.867 -1.078 0.944", "N -1.624 -2.811 0.117", "N 1.622 2.812 0.117", "N 1.624 -2.811 0.117", "N 3.246 -0.001 0.117", "N -1.622 2.812 0.117", "N -3.246 -0.001 0.117", "N 0.000 1.928 -2.634", "N -1.670 -0.964 -2.634", "N 1.670 -0.964 -2.634", "Ga 0.000 0.000 3.293", "N 0.000 1.915 2.853", "N -1.658 -0.957 2.853", "N 1.658 -0.957 2.853", "Ga -1.596 -2.735 -1.843", "Ga 1.570 2.750 -1.843", "Ga 1.596 -2.735 -1.843", "Ga 3.167 -0.015 -1.843", "Ga -1.570 2.750 -1.843", "Ga -3.167 -0.015 -1.843", "Ga 0.000 -3.672 0.756", "Ga 3.180 1.836 0.756", "Ga -3.180 1.836 0.756"]}, "lattice_strain": {"method": "r²SCAN in VASP 6.6.1 (our patched build): the doped cell's stress, less the undoped cell's and corrected for the plane waves' cutoff and the forces left on its atoms, over the host's stiffness. This is the strain that would free the cell, to first order, averaged over the dopant's orientations. It includes the free carriers' own effect. The bands below are at the undoped lattice, and the gap's further change is the undoped host's under this strain, in r²SCAN.", "known_error": "Against measured lattices, for 17 dopants in Si, Ge, diamond, GaAs, GaSb and two oxides, the median error in the strain over the dopants' density was 0.25 Å³, or 9%, with every sign right, which passed our check. In those oxides, Nb's in SrTiO₃ was 1% too large, and Sn's in In₂O₃ 37% too small. It has no layered host.", "mean_linear_strain_percent": 0.997, "by_axis_percent": {"across c": 0.862, "along c": 1.266}, "linear_strain_over_the_dopants'_density_ang3": 8.17, "gap's_further_change_eV": -0.221}, "bands": {"method": "Each method is a self-consistent run in VASP 6.6.1 (our patched build) on the structure above, with a Gaussian smearing of 0.08 eV and no spin–orbit coupling. Our own script unfolds its orbitals by projecting them on the host's Bloch states. A doped cell's band edge is where most of the weight of the host's edge state has gone, so the dopant's own states may lie in the gap beyond it. Where the dopant splits degenerate states, an edge or valley is the mean of those that fold onto one k-point of the cell. Changes are from the same cell with no dopant, and an edge's own shift is against the mean potential at the cores of the host's atoms beyond the dopant's neighbours. A share on an atom is that of the weight within all the atoms' spheres. Carriers count as free where over half of their orbital (or 35%, if that gives a whole number of them) lies on the host's few states nearest the edge, or nearly all on its nearest dozen, and the edge itself holds some. Two filled orbitals that share one such state evenly count as one. The plane waves reach 430 eV, with the PAW files Ga_d_GW, N_GW and Sn_d. The array folds host states near the valence edge onto each other, and the dopant's self-consistent potential mixes them. The scattering potential is the root-mean-square matrix element between those that first become nearly level, about 0.17 eV from the edge and 0.61 Å⁻¹ apart, times the cell's volume. Where a second band is nearly level at the same wavevector, the mean includes the element with it too, which may be zero by symmetry. In the Born approximation the rate of scattering between them goes as its square. It isn't a mobility, and says nothing of scattering between other states. It's left out where the dopant mixes them strongly with further levels. Levels are from the doped cell's valence edge, and their ranges are over the k-points that were run. The dopant's own are the states with over a quarter of their weight on it, within the energies that were looked at.", "known_error": "Which of a dopant's carriers are bound, and its own levels, weren't checked against measurements, and one dopant in a cell can't be a mixture of charge states. Mo on 6.25% of In₂O₃'s In sites has no free electrons here in HSE06, though measured Mo-doped films have 2 to 5×10²⁰ cm⁻³. In our tests on F in ZnO and Al in Si, a cutoff of 620 eV with finer grids moved the meta-GGAs' change of gap, Fermi level and mass by at most 1%. For Al in 54 atoms of Si, a finer k-mesh moved HSE06's by 3%, 1% and under 1%. The array's shape matters. For 147 dopants in two shapes of cell, scaled to one concentration, r²SCAN's change of gap differed by a median of 0.012 eV (28% of it), and for one in ten by over 0.04 eV, or more than its own size. ", "HSE06, a screened hybrid": {"k_mesh": "2×2×2, shifted off Γ", "spin": "It was started with a moment, and the array's moments are all parallel. An edge's level is the two spins' mean.", "outcome": "It gives no free carriers to the host's bands. The Fermi level lies in a partly filled band of the dopant's own making.", "moment_bohr_magnetons": {"cell": 1.0, "in_the_dopant's_sphere": 0.32, "in_its_neighbours'": 0.17}, "undoped_gap_eV": 3.199, "gap_change_eV": 0.179, "conduction_edge": {"shift_eV": 0.062, "weight_kept_percent": 91, "on_the_dopant_percent": 1.0, "minority_spin_over_majority_eV": 0.013}, "valence_edge": {"shift_eV": -0.117, "weight_kept_percent": 80, "on_the_dopant_percent": 0.6, "split_in_the_majority_spin_between": [{"shift_eV": -0.123, "weight_percent": 80}, {"shift_eV": 1.801, "weight_percent": 10}], "minority_spin_over_majority_eV": 0.012}, "valence_band_at_the_level_that_one_hole_for_each_dopant_would_reach": {"slope_over_the_undoped_band's": 0.95, "at_each_pair_of_k_points": [0.95, 0.94], "with_only_the_seven_nearest_put_down_to_the_array": 0.94, "with_the_array's_own_slowing": 0.68, "weight_kept_percent": 71, "on_the_dopant_percent": 0.3, "on_the_replaced_atom_when_undoped_percent": 2.1}, "impurity_bands_in_the_gap": [{"spin": "majority", "range_at_its_few_k_points_eV": [1.09, 1.38], "on_the_dopant_percent": 37, "on_its_neighbours_percent": 26, "can_hold_electrons": 1}, {"spin": "minority", "range_at_its_few_k_points_eV": [1.48, 1.56], "on_the_dopant_percent": 35, "on_its_neighbours_percent": 23, "can_hold_electrons": 1}, {"spin": "majority", "range_at_its_few_k_points_eV": [1.43, 1.92], "on_the_dopant_percent": 35, "on_its_neighbours_percent": 23, "can_hold_electrons": 2}, {"spin": "minority", "range_at_its_few_k_points_eV": [1.78, 2.71], "on_the_dopant_percent": 37, "on_its_neighbours_percent": 27, "can_hold_electrons": 1}, {"spin": "minority", "range_at_its_few_k_points_eV": [2.48, 2.71], "on_the_dopant_percent": 35, "on_its_neighbours_percent": 24, "can_hold_electrons": 1}], "dopant's_own_levels": [{"shell": "p", "spin": "majority", "range_at_its_few_k_points_eV": [1.09, 1.09], "on_the_dopant_percent": 38}, {"shell": "p", "spin": "majority", "range_at_its_few_k_points_eV": [1.35, 1.43], "on_the_dopant_percent": 35}, {"shell": "p", "spin": "minority", "range_at_its_few_k_points_eV": [1.48, 1.78], "on_the_dopant_percent": 36}, {"shell": "p", "spin": "majority", "range_at_its_few_k_points_eV": [1.71, 1.92], "on_the_dopant_percent": 35}, {"shell": "p", "spin": "minority", "range_at_its_few_k_points_eV": [2.48, 2.71], "on_the_dopant_percent": 35}], "energies_looked_at_eV": [-1.2, 6.9], "notes": ["Its k-mesh is too coarse to give a wide band's mean level or filling, and may part one such band into several entries."]}, "r²SCAN, a meta-GGA": {"k_mesh": "4×4×4, shifted off Γ", "spin": "It was started with a moment, and the array's moments are all parallel. An edge's level is the two spins' mean.", "outcome": "It gives no free carriers to the host's bands. The Fermi level lies in a partly filled band of the dopant's own making.", "moment_bohr_magnetons": {"cell": 0.99, "in_the_dopant's_sphere": 0.29, "in_its_neighbours'": 0.16}, "undoped_gap_eV": 2.327, "gap_change_eV": 0.187, "conduction_edge": {"shift_eV": 0.074, "weight_kept_percent": 91, "on_the_dopant_percent": 1.0, "minority_spin_over_majority_eV": 0.016}, "valence_edge": {"shift_eV": -0.113, "weight_kept_percent": 80, "on_the_dopant_percent": 0.7, "split_in_the_majority_spin_between": [{"shift_eV": -0.119, "weight_percent": 79}, {"shift_eV": 1.621, "weight_percent": 11}], "minority_spin_over_majority_eV": 0.012}, "valence_band_at_the_level_that_one_hole_for_each_dopant_would_reach": {"slope_over_the_undoped_band's": 0.95, "at_each_pair_of_k_points": [0.95, 0.94], "with_only_the_seven_nearest_put_down_to_the_array": 0.94, "with_the_array's_own_slowing": 0.67, "weight_kept_percent": 71, "on_the_dopant_percent": 0.3, "on_the_replaced_atom_when_undoped_percent": 2.1}, "impurity_bands_in_the_gap": [{"spin": "majority", "mean_eV": 1.31, "range_eV": [0.88, 1.73], "filled_percent": 100, "on_the_dopant_percent": 34, "on_its_neighbours_percent": 23, "can_hold_electrons": 3}, {"spin": "minority", "mean_eV": 1.33, "range_eV": [1.27, 1.35], "filled_percent": 100, "on_the_dopant_percent": 34, "on_its_neighbours_percent": 23, "can_hold_electrons": 1}, {"spin": "minority", "mean_eV": 1.63, "range_eV": [1.36, 2.2], "filled_percent": 87, "on_the_dopant_percent": 35, "on_its_neighbours_percent": 25, "can_hold_electrons": 1}, {"spin": "minority", "mean_eV": 1.99, "range_eV": [1.85, 2.2], "filled_percent": 14, "on_the_dopant_percent": 34, "on_its_neighbours_percent": 24, "can_hold_electrons": 1}], "dopant's_own_levels": [{"shell": "p", "lies": "in the gap", "spin": "majority", "mean_eV": 1.31, "range_eV": [0.88, 1.73], "filled_percent": 100, "on_the_dopant_percent": 34}, {"shell": "p", "lies": "in the gap", "spin": "minority", "mean_eV": 1.38, "range_eV": [1.27, 1.52], "filled_percent": 100, "on_the_dopant_percent": 34}, {"shell": "p", "lies": "in the gap", "spin": "minority", "mean_eV": 1.94, "range_eV": [1.77, 2.2], "filled_percent": 31, "on_the_dopant_percent": 34}], "energies_looked_at_eV": [-1.1, 6.0]}, "TASK, a meta-GGA made for band gaps": {"k_mesh": "4×4×4, shifted off Γ", "spin": "It was started with a moment, and the array's moments are all parallel. An edge's level is the two spins' mean.", "outcome": "It gives no free carriers to the host's bands. The Fermi level lies in a partly filled band of the dopant's own making.", "moment_bohr_magnetons": {"cell": 1.0, "in_the_dopant's_sphere": 0.3, "in_its_neighbours'": 0.17}, "undoped_gap_eV": 2.987, "gap_change_eV": 0.169, "conduction_edge": {"shift_eV": 0.054, "weight_kept_percent": 91, "on_the_dopant_percent": 0.8, "minority_spin_over_majority_eV": 0.015}, "valence_edge": {"shift_eV": -0.115, "weight_kept_percent": 80, "on_the_dopant_percent": 0.6, "split_in_the_majority_spin_between": [{"shift_eV": -0.122, "weight_percent": 79}, {"shift_eV": 1.752, "weight_percent": 11}], "minority_spin_over_majority_eV": 0.015}, "valence_band_at_the_level_that_one_hole_for_each_dopant_would_reach": {"slope_over_the_undoped_band's": 0.95, "at_each_pair_of_k_points": [0.95, 0.94], "with_only_the_seven_nearest_put_down_to_the_array": 0.94, "with_the_array's_own_slowing": 0.67, "weight_kept_percent": 71, "on_the_dopant_percent": 0.3, "on_the_replaced_atom_when_undoped_percent": 2.1}, "impurity_bands_in_the_gap": [{"spin": "majority", "mean_eV": 1.43, "range_eV": [1.01, 1.87], "filled_percent": 100, "on_the_dopant_percent": 34, "on_its_neighbours_percent": 23, "can_hold_electrons": 3}, {"spin": "minority", "mean_eV": 1.43, "range_eV": [1.37, 1.46], "filled_percent": 100, "on_the_dopant_percent": 34, "on_its_neighbours_percent": 23, "can_hold_electrons": 1}, {"spin": "minority", "mean_eV": 1.78, "range_eV": [1.49, 2.35], "filled_percent": 86, "on_the_dopant_percent": 36, "on_its_neighbours_percent": 26, "can_hold_electrons": 1}, {"spin": "minority", "mean_eV": 2.14, "range_eV": [2.0, 2.35], "filled_percent": 14, "on_the_dopant_percent": 35, "on_its_neighbours_percent": 24, "can_hold_electrons": 1}], "dopant's_own_levels": [{"shell": "p", "lies": "in the gap", "spin": "majority", "mean_eV": 1.42, "range_eV": [1.01, 1.87], "filled_percent": 100, "on_the_dopant_percent": 34}, {"shell": "p", "lies": "in the gap", "spin": "minority", "mean_eV": 1.5, "range_eV": [1.37, 1.66], "filled_percent": 100, "on_the_dopant_percent": 35}, {"shell": "p", "lies": "in the gap", "spin": "minority", "mean_eV": 2.1, "range_eV": [1.93, 2.35], "filled_percent": 31, "on_the_dopant_percent": 35}], "energies_looked_at_eV": [-1.2, 6.7]}, "LAK, a meta-GGA made for gaps and bonding": {"k_mesh": "4×4×4, shifted off Γ", "spin": "It was started with a moment, and the array's moments are all parallel. An edge's level is the two spins' mean.", "outcome": "It gives no free carriers to the host's bands. The Fermi level lies in a partly filled band of the dopant's own making.", "moment_bohr_magnetons": {"cell": 1.0, "in_the_dopant's_sphere": 0.34, "in_its_neighbours'": 0.15}, "undoped_gap_eV": 2.704, "gap_change_eV": 0.179, "conduction_edge": {"shift_eV": 0.067, "weight_kept_percent": 91, "on_the_dopant_percent": 1.0, "minority_spin_over_majority_eV": 0.018}, "valence_edge": {"shift_eV": -0.112, "weight_kept_percent": 79, "on_the_dopant_percent": 0.6, "split_in_the_majority_spin_between": [{"shift_eV": -0.119, "weight_percent": 79}, {"shift_eV": 1.636, "weight_percent": 11}], "minority_spin_over_majority_eV": 0.014}, "valence_band_at_the_level_that_one_hole_for_each_dopant_would_reach": {"slope_over_the_undoped_band's": 0.95, "at_each_pair_of_k_points": [0.95, 0.94], "with_only_the_seven_nearest_put_down_to_the_array": 0.94, "with_the_array's_own_slowing": 0.67, "weight_kept_percent": 71, "on_the_dopant_percent": 0.3, "on_the_replaced_atom_when_undoped_percent": 2.1}, "impurity_bands_in_the_gap": [{"spin": "majority", "mean_eV": 1.36, "range_eV": [0.93, 1.75], "filled_percent": 100, "on_the_dopant_percent": 35, "on_its_neighbours_percent": 23, "can_hold_electrons": 3}, {"spin": "minority", "mean_eV": 1.42, "range_eV": [1.36, 1.44], "filled_percent": 100, "on_the_dopant_percent": 34, "on_its_neighbours_percent": 23, "can_hold_electrons": 1}, {"spin": "minority", "mean_eV": 1.82, "range_eV": [1.55, 2.37], "filled_percent": 86, "on_the_dopant_percent": 37, "on_its_neighbours_percent": 27, "can_hold_electrons": 1}, {"spin": "minority", "mean_eV": 2.17, "range_eV": [2.04, 2.37], "filled_percent": 14, "on_the_dopant_percent": 35, "on_its_neighbours_percent": 24, "can_hold_electrons": 1}], "dopant's_own_levels": [{"shell": "p", "lies": "in the gap", "spin": "majority", "mean_eV": 1.35, "range_eV": [0.93, 1.75], "filled_percent": 100, "on_the_dopant_percent": 35}, {"shell": "p", "lies": "in the gap", "spin": "minority", "mean_eV": 1.8, "range_eV": [1.36, 2.37], "filled_percent": 67, "on_the_dopant_percent": 35}], "energies_looked_at_eV": [-1.2, 6.4]}}, "run_times": ["PBEsol relaxation of a doped cell in VASP, 6 runs (72 atoms): 261 to 570 s each on 8 vCPUs (AMD EPYC, Intel Xeon).", "r²SCAN relaxation of a doped cell in VASP, 2 runs (72 atoms): 2,140 to 7,063 s each on 32 vCPUs (AMD EPYC).", "r²SCAN stress of the doped cell in VASP (72 atoms): 2,291 s on 32 vCPUs (AMD EPYC).", "r²SCAN stress of the undoped cell in VASP (72 atoms): 1,256 s on 16 vCPUs (AMD EPYC).", "r²SCAN bands of the doped cell in VASP (72 atoms): 1,621 s on 32 vCPUs (Intel Xeon).", "r²SCAN bands of the undoped cell in VASP (72 atoms): 516 s on 32 vCPUs (AMD EPYC).", "TASK bands of the doped cell in VASP (72 atoms): 1,932 s on 32 vCPUs (AMD EPYC).", "TASK bands of the undoped cell in VASP (72 atoms): 587 s on 32 vCPUs (AMD EPYC).", "LAK bands of the doped cell in VASP (72 atoms): 1,194 s on 32 vCPUs (Intel Xeon).", "LAK bands of the undoped cell in VASP (72 atoms): 595 s on 32 vCPUs (AMD EPYC).", "HSE06 bands of the doped cell in VASP (72 atoms): 12,122 s on 32 vCPUs (AMD EPYC).", "HSE06 bands of the undoped cell in VASP (72 atoms): 4,705 s on 32 vCPUs (AMD EPYC)."]}